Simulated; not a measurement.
{"material": "Fm-3m Ag(111) on I4/mcm CuAl₂(110)", "family": "joints between two conductors", "design": {"substrate": "CuAl2", "film": "Ag", "fit": 1}, "method": "One abrupt interface between two stoichiometric slabs in vacuum, at 0 K, with the film strained to the substrate. Indices are on the axes of each space group's standard setting. Each crystal was relaxed beforehand in r²SCAN+rVV10 in VASP. The learned potential PET-MAD ranked its faces and endings, and with D3 chose the arrangement, and but for magnetic metals and some other magnets set the film's thinning and inner displacements and each slab's far face, which DFT holds as they are. r²SCAN+rVV10 in our DFT code (PAW, 480 eV, dipole correction) relaxed up to 6 Å on each side of the interface, and the same atoms of each slab alone, for up to three pairs of endings. The values are those of the pair with the highest work of separation less the cost of its two cuts, which is the potential's less what the bare slabs gain in DFT.", "check_against_measurements": {"summary": "The works were compared with published values for 30 pairs. The 6 pairs of solid elements, whose values rest on estimated surface energies, were 0.27 J/m² off (root mean square), but the 24 of a metal on a carbide, nitride or boride, mostly measured as liquid drops and then raised by 28% (the median by which the solid metals' calculated surface energies exceed their liquids' measured surface tensions), were 1.3 J/m² too high on average, and their differences hardly beat predicting none (1.15 against 1.26 J/m²). The work functions of 41 faces, nearly all of elements, were 0.31 eV off, and 0.11 eV too low on average. Works between other compounds, and the distance, are unchecked. About a fifth of the library was added after this comparison: most of its magnets, ordered alloys and semimetals, every crystal of over 24 atoms, and those with Pr, Nd or a noble gas.", "properties": {"work of separation": {"bar": "missed, with an error in a change of 1.18 J/m², against a bar of 0.45 and 1.44 for predicting no change", "least_change_taken_as_resolved": "1.45 J/m²"}, "contact potential": {"bar": "missed, with an error in a change of 0.41 eV, against a bar of 0.30 and 0.82 for predicting no change", "least_change_taken_as_resolved": "0.45 eV"}}}, "warnings": ["Nothing tests how far the two crystals would react in time, or whether this interface could be grown. Other faces, endings or oxygen contents can give very different values."], "substrate": {"formula": "CuAl2", "space_group": "I4/mcm", "lattice_lengths_A": [5.99, 5.99, 4.791], "face": "(110)", "cells_in_the_ending": 1, "outer_planes_before_relaxing": "Al, Cu₂ at 0.8 Å, Al at 1.5 Å, Al₂ at 2.9 Å", "on_the_relaxed_bare_face": "each element's outermost atom lies at a depth of 0.0 Å for Al and 0.5 Å for Cu", "bare_work_function_eV": 4.46}, "film": {"formula": "Ag", "space_group": "Fm-3m", "lattice_lengths_A": [4.083, 4.083, 4.083], "face": "(111)", "cells_in_the_ending": 1, "outer_planes_before_relaxing": "Ag, Ag at 2.4 Å", "note": "The lattice lengths are the unstrained crystal's, and the bare levels the strained film's.", "bare_work_function_eV": 4.65}, "fit": "3 cells of Ag(111) on 1 of CuAl₂(110), with [11-2] along [001], in 20.3 Å² and 33 atoms; the film is strained by −2.2% and −4.2% in the plane and +2.7% along its normal", "values": {"work_of_separation_J_per_m2": 2.39, "shortest_distance_across_A": 2.61, "contact_potential_eV": 0.19}, "standard_errors": {}, "definitions": {"work_of_separation_J_per_m2": "The energy to part the interface into two relaxed slabs, with the film still strained.", "shortest_distance_across_A": "The shortest distance between an atom of the substrate and one of the film.", "contact_potential_eV": "The film's work function less the substrate's, on the bare faces that join."}, "search": ["the learned potential PET-MAD, with D3's dispersion, relaxed 32 placings of 2 pairs of endings, and has a work of separation of 2.59 J/m² for this one", "CuAl₂ ends, before relaxing and in one cell of its face, in Al, Cu₂ at 0.8 Å, Al at 1.5 Å, Al₂ at 2.9 Å"], "other_endings": ["in the same DFT with CuAl₂ ending in Al₂, Al at 1.3 Å, Cu₂ at 2.1 Å, Al at 2.9 Å, which ranks 0.15 J/m² behind: contact potential +0.14 eV and work of separation 2.25 J/m², with a bare work function of 4.51 eV for CuAl₂ and Ag–Al nearest across (its joined cell's furthest atom, of Al, moved 0.12 Å)"], "bonding": "shortest distance across 2.61 Å (Ag–Al, the film's atom first); contacts within 1.17 times their covalent radii and 0.7 Å of both atoms' shortest: Ag–Al 24.6 per nm² at 2.61–2.81 Å, Ag–Cu 39.4 per nm² at 2.83–3.01 Å", "structure": {"cell_A": [[4.791, 0.0, 0.0], [2.396, 4.236, 0.0], [0.0, 0.0, 35.84]], "symbols": "Al Al Al Cu Cu Al Al Al Al Cu Cu Al Al Al Al Cu Cu Al Ag Ag Ag Ag Ag Ag Ag Ag Ag Ag Ag Ag Ag Ag Ag", "substrate_atoms": 18, "positions_from_the_learned_potential_A": [[4.79, 3.5, 6.62], [4.78, 0.75, 6.62], [2.39, 2.12, 7.87], [3.59, 0.0, 8.76], [1.19, 0.01, 8.76], [4.79, 2.12, 9.46], [2.39, 3.47, 10.86], [2.39, 0.78, 10.86], [4.79, 2.12, 12.18], [1.2, 0.0, 12.96], [3.59, 0.0, 12.97], [2.39, 2.12, 13.62], [4.8, 3.5, 15.07], [4.8, 0.75, 15.07], [2.41, 2.12, 16.25], [3.61, 0.0, 17.22], [1.21, 0.01, 17.22], [4.8, 2.12, 17.5], [1.69, 0.72, 29.22], [2.48, 2.13, 26.78], [5.65, 2.14, 24.38], [1.64, 0.74, 21.97], [2.41, 2.13, 19.0], [6.48, 3.55, 29.22], [4.87, 0.72, 26.78], [3.25, 0.72, 24.38], [6.43, 3.53, 21.97], [4.8, 0.7, 19.67], [4.09, 2.14, 29.22], [4.87, 3.55, 26.78], [3.25, 3.55, 24.38], [4.01, 2.14, 21.96], [4.8, 3.57, 19.67]], "relaxed_positions_A": [[4.79, 3.5, 6.62], [4.78, 0.75, 6.62], [2.39, 2.12, 7.87], [3.59, 0.0, 8.76], [1.19, 0.01, 8.76], [4.79, 2.12, 9.46], [2.39, 3.47, 10.86], [2.39, 0.78, 10.86], [4.79, 2.12, 12.18], [1.2, 0.0, 12.95], [3.59, 0.0, 12.95], [2.4, 2.12, 13.62], [4.79, 3.49, 15.05], [4.8, 0.75, 15.05], [2.4, 2.12, 16.22], [3.6, 0.0, 17.18], [1.21, 0.01, 17.2], [4.8, 2.12, 17.5], [1.7, 0.67, 29.26], [2.49, 2.08, 26.82], [5.66, 2.08, 24.42], [1.64, 0.72, 22.0], [2.4, 2.13, 18.95], [6.49, 3.49, 29.26], [4.88, 0.67, 26.82], [3.27, 0.67, 24.42], [6.43, 3.5, 21.99], [4.8, 0.69, 19.68], [4.1, 2.08, 29.26], [4.88, 3.49, 26.82], [3.27, 3.5, 24.42], [4.01, 2.11, 21.98], [4.8, 3.57, 19.68]], "largest_force_eV_per_A": 0.013}, "run_times": ["structure search with the learned potential PET-MAD and D3 (33 atoms): 69 s on 16 vCPUs (Intel Xeon).", "r²SCAN+rVV10 relaxation of a slab in our DFT code, 5 runs (15 to 33 atoms): 24 to 80 s each on 16 vCPUs (AMD EPYC, Intel Xeon).", "r²SCAN+rVV10 single point of a slab in our DFT code, 5 runs (15 to 33 atoms): 22 to 68 s each on 16 vCPUs (AMD EPYC, Intel Xeon)."]}